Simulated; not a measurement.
{"formula": "Nb6O", "space_group": "C2/m", "property": "surface energy and work function", "of": {"face": "(1 1 0)", "terminations": ["half a plane of Nb, with O at 0.33 Å beneath it as cut", "half a plane of Nb, with Nb at 0.91 Å and Nb at 1.44 Å beneath it as cut"]}, "method": {"name": "r²SCAN on a slab", "program": "dft", "known_error": "In our r²SCAN tests, work functions were 0.2 eV too low on average and up to 0.7 (37 faces of 16 crystals), and five elements' mean surface energies within 21% of measurement; compounds' are untested."}, "notes": ["The surface stress is rough: in our test on one face of a metal, it went from 0.8 to 1.9 N/m with the mesh and the thickness.", "The cut leaves half of one plane on each side, and a face that ends in a whole plane can have very different values.", "The cut breaks 49.1 Nb–Nb (2.80 to 3.37 Å) and 9.4 Nb–O (2.07 to 2.25 Å) bonds per nm², for the two new faces together.", "The slab's two sides differ, so its energy and stress are their means, and any pair of numbers is in the order of the terminations.", "The slab is bare and stoichiometric. A learned potential (PET-OMat) chose its cut and starting positions, from which r²SCAN relaxed it, with its middle held. A reconstruction may have been missed, and no other thickness was tried."], "values": {"mean_surface_energy_J_per_m2": 2.51, "work_function_eV": [3.62, 3.73], "mean_tensile_surface_stress_averaged_over_directions_N_per_m": 1.9, "outer_atoms_move_out_from_slab_middle_A": [{"Nb": -0.25}, {"Nb": -0.38}]}, "structure": {"cell": {"a": 4.896, "b": 9.68, "c": 4.883, "beta": 96.1}, "sites": [["Nb", "4i", 0.2865, 0, 0.7164], ["Nb", "8j", 0.2416, 0.1653, 0.2432], ["O", "2a", 0, 0, 0]], "relaxed_in": "r²SCAN", "starting_structure": "a guess, made by putting other elements into another crystal's structure, and relaxing or resizing it with learned potentials", "slab": {"atoms": 56, "thickness_A": 17.4, "surface_cell": {"a": 5.42, "b": 9.77, "gamma": 92.7}}}, "ground_state": {"method": "r²SCAN", "program": "dft", "energy_above_hull_meV_per_atom": 12, "magnetic_order": "none"}, "notes_on_the_results": {"notes": ["Another cut of this face gives 2.42 J/m², as the mean of its two sides.", "Another cut of this face gives 2.41 J/m²."]}, "run_times": {"this_property": ["The learned potential PET-OMat, first guess at the structure, which DFT may not use (7 atoms): 7 s on 4 vCPUs (Intel Xeon).", "The learned potential PET-OMat, screening and relaxations of candidate slabs, 3 runs (at most 112 atoms): from 38 s (1 face) to 3.5 min (14 faces) on 16 vCPUs (AMD EPYC), summing to 4.9 min.", "r²SCAN relaxation in a fixed cell, 7 runs (cell with vacuum): from 32 s (21 atoms, 64 k-points, 5 steps) to 4.5 min (56 atoms, 28 k-points, 10 steps) on 16 vCPUs (AMD EPYC), summing to 12 min.", "r²SCAN single point, 13 runs: from 10 s (7 atoms, 2,016 k-points) to 2.8 min (56 atoms, 60 k-points, cell with vacuum) on 16 vCPUs (AMD EPYC), summing to 14 min.", "Together these used 8.2 vCPU-hours.", "These runs were for 7 cuts of its faces together."]}}